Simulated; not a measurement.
{"formula": "CdZnS2", "space_group": "Pmc2_1", "property": "point defect", "of": {"defect": "S on Cd's site"}, "method": {"name": "HSE06 supercell at one k-point, with the atoms held where r²SCAN left them after a search in PBEsol, and corrected for its size", "program": "VASP 6.6.1, with our DFT code for the band gap and the permittivities, and pydefect 0.10.1 for the correction", "known_error": "This sort of defect wasn't checked systematically, but donors' levels deeper than 0.1 eV were 0.3 eV from measured ones on average, and anion vacancies' 0.5 eV."}, "notes": ["Charges from +4 to −2 were calculated, in a supercell of 48 atoms whose images lie 9.5 Å apart. There, at one mean-value k-point, away from Γ, VASP relaxed 27 defect structures with PBEsol, and then, with r²SCAN, the best at each charge that the defect held. A relaxation stops, often at its first step in the second functional, once it is predicted to gain under 4 meV more in the first or 8 meV in the second, and that gain is counted. One that runs out of steps may have up to 50 meV left. The size correction (after Kumagai and Oba) uses a static permittivity of 8.6 to 9.1 by axis.", "Only the nearest neighbours are listed, so longer bonds may be left out.", "The remaining notes are on the crystal's structure and ground state.", "The gap in r²SCAN is typically 20 to 30% too narrow, by our tests."], "caution": "Some of these results are doubtful; see the notes after them.", "values": {"host_band_gap_eV": 2.62, "stable_charges": [1, 0, -2], "transition_levels": [{"charges": "+1/0", "above_valence_band_eV": 0.68, "below_conduction_band_eV": 1.94}, {"charges": "0/-2", "above_valence_band_eV": 1.91, "below_conduction_band_eV": 0.7}]}, "structure": {"cell": {"a": 3.951, "b": 6.937, "c": 6.516}, "sites": [["Cd", "2a", 0, 0.1718, 0], ["Zn", "2b", 0.5, 0.338, 0.4961], ["S", "2a", 0, 0.1803, 0.3903], ["S", "2b", 0.5, 0.3533, 0.8548]], "relaxed_in": "r²SCAN", "starting_structure": "a calculated one from the Alexandria database"}, "ground_state": {"method": "r²SCAN", "program": "our DFT code", "energy_above_hull_meV_per_atom": 13, "magnetic_order": "none"}, "notes_on_the_results": {"notes": ["VASP then ran HSE06 on five of the defect's structures and on the perfect cell, with the atoms held. Those are the states that were stable in r²SCAN or might become so, and the hybrid hasn't tested any other charge. The valence-band top is the perfect cell's highest level, moved by r²SCAN's step from its k-point to the true top, and the gap of 2.6 eV is HSE06's by our DFT code.", "As the Fermi level rises through the gap, the defect's charge goes from +1 to 0, then −2. (+1/0) lies 0.68 eV above the valence-band top and 1.94 eV below the conduction-band bottom. (0/−2) lies 1.91 eV above the valence-band top and 0.70 eV below the conduction-band bottom. It takes more than one electron at once (negative U), and there the charge −1 lies 0.12 eV higher.", "Counting from the valence-band top, the study from r²SCAN's energies, in the same gap, has (+2/+1) at 0.03 eV; (+1/0) at 0.74 eV; (0/−2) at 1.83 eV.", "At a charge of +1, with one unpaired electron and 67% of the atoms' spin on two S, it has 2 S at 2.09 Å, where Cd had 4 S at 2.54 Å (of which 2 S are now 2.97 Å away), and lies 0.5 Å off the site. At a charge of 0, it has 2 S at 2.17 Å, where Cd had 4 S at 2.54 Å (of which 2 S are now 2.78 to 3.34 Å away), and lies 0.9 Å off the site. At a charge of −2, it has 1 S at 2.07 Å and 1 Zn at 2.28 Å, where Cd had 4 S at 2.54 Å (of which 3 S are now 3.01 to 3.61 Å away), and lies 1.7 Å off the site, and one S atom has moved 0.8 Å away from the defect's site.", "HSE06 often makes so wide a gap too narrow, by a few tenths of an eV or, in the widest, by over 2 eV, so levels may lie further from one edge or both than is given, and one just inside the true gap may be missed.", "Another form of this crystal is 5 meV per atom lower, so this one may be unstable to a distortion that this supercell can't hold."]}, "run_times": {"this_property": ["Our DFT code, r²SCAN single point (8 atoms, 54 k-points): 10 s on 4 vCPUs (AMD EPYC).", "Our DFT code, HSE06 single point (8 atoms, 54 k-points): 39 s on 16 vCPUs (AMD EPYC).", "Our DFT code, r²SCAN single point with band energies (8 atoms, 108 k-points, bands at 4 k-points): 12 s on 4 vCPUs (AMD EPYC).", "Our DFT code, r²SCAN DFPT Γ-point phonons, permittivity and Born charges with their ground state (8 atoms, 90 k-points, further k-points of its own for the field's response): 36 s on 16 vCPUs (AMD EPYC).", "pydefect, finite-size charge corrections, 29 runs: 2 to 3 s each on 4 vCPUs (Intel Xeon), summing to 60 s.", "Its runs, timed or not, include those on the perfect crystal, and the semilocal search for the defect's structures."]}}